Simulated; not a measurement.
{"formula": "Sr2Au4InGa3", "space_group": "P-4m2", "property": "Bader charges", "method": {"name": "r²SCAN, with Bader's analysis of the density", "program": "our DFT code", "known_error": "In our tests on over 100 crystals, our DFT code's and VASP's mean charges of an element differed by 0.01 e in the median, and by about 0.3 e at most, in perchlorates, where our DFT code's match a calculation with all the electrons."}, "notes": ["Sites are numbered by element in the order of the structure's list, and are given only where an element's atoms differ by 0.05 e or more.", "A Bader charge is not an oxidation state: in a salt it's usually smaller, and in an alloy it also counts how the atoms share the space.", "Our own script averages the atoms' charges, and gives any maximum of the density on a bond between two like atoms of a non-metal or metalloid to those atoms.", "Electrons between the atoms, as in an electride, count as an atom's unless the density has a maximum there.", "The values leave out spin–orbit coupling."], "structure": {"cell": {"a": 4.518, "c": 10.877}, "sites": [["Sr", "2g", 0, 0.5, 0.2421], ["Au", "1a", 0, 0, 0], ["Au", "1b", 0.5, 0.5, 0], ["Au", "2g", 0, 0.5, 0.6442], ["In", "1c", 0.5, 0.5, 0.5], ["Ga", "1d", 0, 0, 0.5], ["Ga", "2g", 0, 0.5, 0.8793]], "relaxed_in": "r²SCAN", "starting_structure": "a calculated one from the Alexandria database"}, "values": {"mean_charges_e": {"Sr": 1.45, "Au": -1.06, "In": 0.4, "Ga": 0.31}, "charges_of_unlike_sites_e": {"Au1": -0.88, "Au2": -0.88, "Au3": -1.23, "Ga1": 0.19, "Ga2": 0.37}, "mean_basin_volumes_Å3": {"Sr": 19.2, "Au": 27.5, "In": 21.4, "Ga": 17.4}}, "ground_state": {"method": "r²SCAN", "program": "our DFT code", "energy_above_hull_meV_per_atom": 6, "magnetic_order": "none"}, "run_times": {"this_property": ["Our DFT code, r²SCAN single point with Bader charges (10 atoms, 384 k-points): 47 s on 4 vCPUs (AMD EPYC)."]}}